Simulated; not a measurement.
{"formula": "NbFeGe", "space_group": "Amm2", "property": "pair of antisites", "of": {"defect": "Fe and Nb on each other's sites", "charge": 0}, "method": {"name": "r²SCAN supercell, relaxed in a fixed cell", "program": "dft", "known_error": "It wasn't checked against measurement; in our tests larger cells changed it by up to 0.52 eV, and may change it by more where the two atoms aren't neighbours or leave their sites."}, "notes": ["Two nearby atoms of unlike elements, from among Fe, Ge and Nb, were exchanged in an antiferromagnetic supercell of 72 atoms that repeats every 9.7 Å, and all atoms were relaxed in the fixed cell.", "An element's sites are numbered in the order in which the structure lists them.", "The remaining notes are on the crystal's structure and ground state.", "r²SCAN puts the magnetic metals Cr, Fe and Co too low in energy beside many of their compounds, so one that has been made can seem unstable, most of all where that element is among its competing phases.", "r²SCAN can give a metal moments that are too large, or that the real one lacks, and can choose the wrong order."], "structure": {"cell": {"a": 3.553, "b": 11.305, "c": 6.566}, "sites": [["Nb", "2a", 0, 0, 0], ["Nb", "4d", 0, 0.204, 0.3844], ["Fe", "2b", 0.5, 0, 0.3408], ["Fe", "4e", 0.5, 0.129, 0.714], ["Ge", "2a", 0, 0, 0.5929], ["Ge", "4e", 0.5, 0.1654, 0.0888]], "relaxed_in": "r²SCAN", "starting_structure": "a calculated one from the Materials Project"}, "values": {"energy_to_exchange_two_nearby_atoms_eV": 1.46}, "ground_state": {"method": "r²SCAN", "program": "dft", "energy_above_hull_meV_per_atom": 19, "magnetic_order": "antiferromagnetic"}, "notes_on_the_results": {"notes": ["The cheapest pair is Fe1–Nb1 (2.86 Å), whose exchange takes 1.46 eV.", "The mean distance to the atoms that were nearest to each site goes from 2.46 to 2.57 Å with Nb on Fe1's site (4 Ge) and from 2.71 to 2.71 Å with Fe on Nb1's site (1 Nb, 1 Fe and 5 Ge, which end at 2.58 to 2.98 Å).", "The exchanged atoms' moments: Fe +3.0 μB, against +2.4 on its own site. Each is counted in a sphere whose size follows the atom's shortest bond, so part of a change can come from that. It has a net moment of 1.69 μB.", "A learned potential (PET-OMat) gave DFT its first guesses, and found no other low minimum by pushing the atoms around this pair, leaving aside any in which it goes back. Also relaxed: Fe1–Nb2 (2.93 Å), 0.11 eV higher; Fe2–Nb1 (2.97 Å), 0.13 eV higher; Fe2–Nb2 (2.82 Å), 0.19 eV higher; Fe2–Nb2 (2.93 Å), 0.28 eV higher; Fe1–Ge1 (2.43 Å), 0.68 eV higher; Fe2–Ge1 (2.43 Å), 0.74 eV higher; Fe1–Ge2 (2.50 Å), 1.19 eV higher; Fe2–Ge2 (2.47 Å), 1.22 eV higher; Fe2–Ge2 (2.49 Å), 1.31 eV higher. Part of that comparison is only on the relaxation's coarser k-points. Further pairs were relaxed only with that potential, which puts Ge1–Nb2 (2.68 Å), Ge1–Nb1 (2.67 Å), Ge2–Nb1 (2.64 Å) and Ge2–Nb2 (2.67 Å) higher, though it can misrank them.", "The remaining notes are on the crystal's structure and ground state.", "The crystal's structure is within 0.1 Å of space group P-62m.", "The crystal's relaxation began in space group Ima2 with 18 atoms in the primitive cell, and ended within 0.03 Å of the higher symmetry of space group Amm2.", "The crystal lies 19 meV per atom above another structure of this formula, one from our own calculations in space group P4/nmm."]}, "run_times": {"this_property": ["The learned potential PET-OMat, relaxations of a supercell with an antisite pair (72 atoms, 14 defect positions): 62 s on 16 vCPUs (AMD EPYC).", "r²SCAN relaxation in a fixed cell, 11 runs (72 atoms, 16 k-points, spin-polarised): from 1.8 min to 4.9 min (both of those: 6 steps) on 16 vCPUs, summing to 37 min.", "r²SCAN relaxation in a fixed cell (72 atoms, 16 k-points, spin-polarised, 5 steps): 10 s on one H100 GPU.", "r²SCAN single point, 20 runs (spin-polarised): from 35 s (36 atoms, 32 k-points) to 18 min (72 atoms, 16 k-points) on 4 vCPUs, summing to 2.5 h.", "r²SCAN single point, 3 runs (spin-polarised): from 83 s (72 atoms, 16 k-points) to 30 min (72 atoms, 144 k-points) on 16 vCPUs, summing to 33 min.", "r²SCAN single point, 2 runs (72 atoms, 144 k-points, spin-polarised): 17 to 22 s each on one H100 GPU.", "Together these used 29 vCPU-hours and 49 s of an H100.", "Its runs, timed or not, include those on the perfect crystal."]}}